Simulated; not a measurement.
{"formula": "Zr2Ni2Ga", "space_group": "P4/mbm", "property": "optical response and colour of a metal", "method": {"name": "r²SCAN", "program": "dft", "known_error": "In our tests on 21 metals, its reflectance near 633 nm missed the measured one by 4 percentage points in the median, but by 19 to 28 in copper, TiN and AuAl₂, and in an earlier test by 38 in VN."}, "notes": ["The spectrum is that of independent particles, without local fields or spin–orbit coupling. The free electrons' damping isn't calculated, but taken as 0.1 eV. The transitions between bands are smeared by 0.1 eV, and their lifetimes, which would smooth peaks and dips, are left out.", "A reflectance is a flat surface's at normal incidence, and the colour is that of its mirror reflection in daylight. They and ε are means over polarisations. The film is free-standing and has that mean ε, and the sunlight is AM1.5G. The sphere is far smaller than the wavelength, and a value for a range is a mean over photon energy. The dip is the lowest clear local minimum from 390 to 750 nm, and its place is only rough.", "The lowest plasmon is taken as the first energy at which ε₁ rises through zero with an ε₂ under 2, or under 5 if that zero is sharp. The strongest peak of energy loss can lie far higher. Over 8 eV ε₁ often grazes zero, so the plasmon can be many eV wide, and another zero could have counted. Its energy hasn't been tested against measurement."], "structure": {"cell": {"a": 6.961, "c": 3.312}, "sites": [["Zr", "4g", 0.1747, 0.6747, 0], ["Ni", "4h", 0.3744, 0.8744, 0.5], ["Ga", "2b", 0, 0, 0.5]], "relaxed_in": "r²SCAN", "starting_structure": "a calculated one from the Open Quantum Materials Database"}, "values": {"unscreened_plasma_energy_of_free_electrons_eV": 3.7, "least_unscreened_plasma_energy_over_polarisations_eV": 2.6, "polarisation_of_plasmon_and_onset": "along c", "lowest_plasmon_eV": 16.12, "interband_onset_eV": null, "reflectance_percent": {"450 nm": 52, "550 nm": 54, "633 nm": 51, "650 nm": 52}, "permittivity_at_633_nm": {"ε1": 4.1, "ε2": 20}, "dip_in_reflectance": {"wavelength_nm": 630, "reflectance_percent": 51}, "interband_ε2": {"0.5 eV": 64, "0.75 eV": 39, "1 eV": 35, "1.25 eV": 40, "1.5 eV": 27, "2 eV": 21, "3 eV": 19, "5 eV": 10}, "colour_CIELAB": {"L*": 78, "a*": -2, "b*": 0, "C*": 2}, "sunlight_absorbed_by_an_opaque_piece_percent": 42, "daylight_through_a_10_nm_film_percent": 20, "width_of_hyperbolic_range_eV": 0.0, "absorption_of_a_small_sphere_in_water_um2_per_um3": {"400 to 700 nm": 12, "700 to 1350 nm": 4.5}, "mean_interband_ε2_from_800_to_2500_nm": 39}, "ground_state": {"method": "r²SCAN", "program": "dft", "energy_above_hull_meV_per_atom": 25, "magnetic_order": "none"}, "notes_on_the_results": {"notes": ["The free electrons' plasma energy is 3.70 eV (2.6 across c and 5.2 along c). The plasmon is given for light polarised along c, where the crystal conducts best. That polarisation's ε₁ first rises through zero at 1.93 eV, but with an ε₂ of 15 that is too damped to count as a plasmon. The lowest zero that is sharp, or has little loss, is the plasmon at 16.12 eV.", "For light polarised along c, the ε₂ of the transitions between bands is already over 1 at 0.3 eV, the lowest energy that is looked at, so no onset is given. A clear window, in which it stays under 1 just above the plasmon, is looked for only where the plasmon lies under 5 eV.", "At 633 nm, depending on the polarisation, it reflects 52% across c and 48% along c, a contrast of 4 points.", "The absorption of a small sphere of it in water has no strong, clear peak between 0.5 and 5 eV, but rises to 50 μm² per μm³ by 5 eV. The sphere's plasmon needs ε₁ near −3.5 and a small ε₂.", "From 0.61 eV to 1.38 eV, ε₁ is negative for one polarisation and positive for another, and that is the widest of several such stretches. But to count as hyperbolic it has to be larger in size than ε₂ in both, and no such range is 0.05 eV wide. Within that stretch it comes nearest at 0.94 eV, where ε is 16 + 37i across c and −15 + 34i along c."]}, "run_times": {"this_property": ["r²SCAN single point with independent-particle optics (10 atoms, 400 k-points, 200-point k-mesh for the optics, 165 bands, k·p interpolation between the k-points): 1.9 min on 4 vCPUs (AMD EPYC)."]}}